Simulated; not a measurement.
{"property": "core-level binding energies and their shifts (XPS)", "surface": "bare Al(111)", "species": "What this step leaves on the surface.", "step": "Dissociative adsorption, on bare Al(111): Ru(dmbd)(CO)₃ dissociates at its bond to CO", "equation": "Ru(dmbd)(CO)₃ → Ru(dmbd)(CO)₂* + CO*", "notation": "A star marks what is bound to the surface. dmbd is 2,3-dimethylbutadiene and CO is carbonyl.", "molecules": ["Ru(dmbd)(CO)₃, tricarbonyl(2,3-dimethylbutadiene)ruthenium"], "structure_from": "r²SCAN+rVV10 in our DFT code relaxed it, after a search with a learned potential. In that functional the step's energy is -0.50 eV, where a negative one is downhill. That doesn't show that the step occurs, and the product may have lower forms.", "series": ["Core levels after a step on several surfaces: Ru(dmbd)(CO)₃ dissociates at its bond to CO, changing the surface"], "slab": "The slab was cut from the bulk crystal, with 4 atomic layers. The lowest 2 are held at the bulk's places. Here its cell has 64 Al, Ru, 9 C, 10 H and 3 O in all, on 1.10 nm², which makes 0.91 of the added species per nm².", "definition": "A binding energy is the energy that takes one electron out of that atom's core shell, with the other electrons relaxed and the nuclei held, as in the main line of an X-ray photoelectron spectrum (XPS). It counts from the Fermi level. For a shift from a gas, the clean face's work function is added. A shift is this line less the other, so that a positive one is a higher binding energy. Its initial-state part is the change in the depth of the shell's Kohn–Sham level without a hole, and its final-state part is the rest, which is negative where the hole is better screened. Satellites, multiplets and vibrations are left out.", "method": "Plane-wave PAW DFT in VASP 6.6.1, in r²SCAN, RPBE and PBEsol, all on that one structure, with a cutoff of 450 eV, real-space projectors, Gaussian smearing of 0.15 eV, a Γ-centred 3×3 mesh, and the Coulomb kernel cut off across the vacuum. The PAW files are Al_GW, Ru, C, H and O. Each energy is the difference of two self-consistent total energies, with and without the hole (ΔSCF). The hole is spherical and has no spin, and the rest of the core is frozen. The runs have no spin. The electron goes to the Fermi level. Our own classical correction, for a charge and its mirror image with the calculated dipole, takes out the repulsion of the hole's periodic images. Charges are Bader's, from critic2, and count the hole's own. They're only a rough guide to a shift, since a hole makes its atom's basin swell, and the border between two atoms of one element moves easily. So a species' gain of Bader electrons overstates what the hole draws from the slab, most of all where its atom is bonded to the surface. A bond here is a distance within about 0.4 Å of the sum of two covalent radii.", "scale": "The calculation gives only differences, so each functional is made to match one measured line of each element, which no shift depends on: Ru 3d5/2 at 280 eV from the Fermi level in ruthenium (as given by the X-Ray Data Booklet); C 1s at 290.84 eV in CH4 gas (as given by Wang and Chong, 2025); O 1s at 539.9 eV in H2O gas (as given by Ozaki et al., 2016); Al 2p3/2 at 72.7 eV from the Fermi level in aluminium (as given by Preobrajenski et al., 2021).", "known_errors": "Our lab check was on faces of metals, clean and with atoms or small molecules. r²SCAN missed 19 measured shifts of the substrate's own top atoms by 0.07 eV on average, or 20% of their mean size (RPBE by 0.06 eV and PBEsol by 0.06 eV), and by 0.1 at most, and had the right sign in 15 of the 15 of 0.2 eV or more. It missed 34 binding energies by 0.20 eV on average, or 0.05% (RPBE by 0.26 eV and PBEsol by 0.27 eV), and by 0.7 at most. In a change of those from one species or surface to another it missed by 0.29 eV, or 23% of the changes' mean size. That met our own marks. It had no case like this one, with such a species on this sort of substrate, so these values' errors may be larger. A transition metal's own line in a compound is less sure: r²SCAN missed 6 measured shifts of Ti, Cr, Fe and Co between gases by 0.45 eV on average, or 18% (HSE06 by 0.30 eV). The scale of Ru is set in a metallic crystal, and carries over to other materials less well. On such scales r²SCAN's binding energies of gases were off from measurements by -0.1 to +0.1 eV for Sn, -1.2 to -0.3 eV for Ti, -1.1 to -0.3 eV for Cr, +0.3 to +0.4 eV for Fe and +0.2 to +0.9 eV for Co (at most 0.3%), and no other element was tested. A distance between such a line and another element's has that error too, and shifts between like compounds should be surer. On the molecules by which we chose the PAW files, r²SCAN's shifts differed on average from those of all-electron PySCF, whose whole core relaxes, by 0.34 eV for Ru (5%; 3 molecules; 0.07 eV in the final-state part alone), 0.05 eV for C (1%; 10 molecules; 0.03 eV in the final-state part alone), 0.03 eV for O (2%; 8 molecules; 0.05 eV in the final-state part alone) and 0.15 eV for Al (6%; 6 molecules; 0.09 eV in the final-state part alone). In tests on Al, Cu or Ru, a line moved by 0.02 eV on average and 0.07 at most with the holes twice as far apart, at the same coverage (6 holes, in PBEsol); by 0.01 eV on average and 0.02 at most with a finer k-mesh (6 holes, in PBEsol); by 0.04 eV on average and 0.14 at most with a cutoff of 600 eV and exact projectors (6 holes, in r²SCAN). At the top of a tall species the holes' distance moved one by 0.11 eV. No thicker slab of a metal was tested. No shift of a surface species from a free molecule was checked against measurements, and such a one also has the error of the face's vacuum level. The lines are for this coverage, and include the field of the species in the other cells. In three PBEsol tests outside metals, a quarter of the coverage moved a line by 0.14 to 0.37 eV, or 14 to 27% of the species' change to the vacuum level. A line also depends on its structure: bonds 0.02 Å shorter moved one molecule's Hf 4f by 0.22 eV.", "substrate": {"about": "Its own lines are of a hole in a supercell of 64 atoms of the bulk crystal, at the slab's calculated lattice. The scales' crystals have lattices of their own, so even a pure metal's line can differ a little from the one that sets its scale.", "binding_energy_eV": {"Al 2p3/2": {"r²SCAN": 72.65, "RPBE": 72.64, "PBEsol": 72.64}}, "clean_face's_work_function_eV": {"r²SCAN": 4.07, "RPBE": 3.97, "PBEsol": 4.1}, "work_function_with_the_species_in_r²SCAN_eV": 3.51}, "lines": [{"line": "Ru 3d5/2", "atom": "Ru1", "which_is": "Ru in C8H10O2Ru, bonded to 6 C, and to 3 Al of the surface", "atoms_like_it_with_itself": 1, "bond_lengths_ang": {"C": [1.89, 1.89, 2.2, 2.24, 2.28, 2.31], "surface Al": [2.82, 2.87, 2.88]}, "height_over_the_clean_face's_outermost_heavy_atom_ang": 2.5, "binding_energy_eV": {"r²SCAN": 281.11, "RPBE": 281.01, "PBEsol": 280.94}, "shifts": [{"from": "free Ru(dmbd)(CO)3's Ru bonded to 7 C", "eV": {"r²SCAN": -2.23, "RPBE": -2.23, "PBEsol": -2.18}, "initial-state_part_in_r²SCAN_eV": 0.18, "final-state_part_in_r²SCAN_eV": -2.41}], "in_r²SCAN": {"bader_charge_without_and_with_the_hole_e": [0.02, -0.19], "species'_gain_of_bader_electrons_with_the_hole": 0.79, "correction_for_the_hole's_images_already_included_eV": -0.01}}, {"line": "C 1s", "atom": "C2", "which_is": "C in CO, bonded to O, and to Al of the surface", "atoms_like_it_with_itself": 1, "bond_lengths_ang": {"O": [1.15], "surface Al": [2.0]}, "height_over_the_clean_face's_outermost_heavy_atom_ang": 2.0, "binding_energy_eV": {"r²SCAN": 285.72, "RPBE": 285.52, "PBEsol": 285.75}, "shifts": [{"from": "free Ru(dmbd)(CO)3's C bonded to O and Ru", "eV": {"r²SCAN": -3.22, "RPBE": -3.21, "PBEsol": -3.16}, "initial-state_part_in_r²SCAN_eV": 0.3, "final-state_part_in_r²SCAN_eV": -3.52}], "in_r²SCAN": {"bader_charge_without_and_with_the_hole_e": [0.61, -0.08], "species'_gain_of_bader_electrons_with_the_hole": 1.12, "correction_for_the_hole's_images_already_included_eV": 0.0}}, {"line": "O 1s", "atom": "O3", "which_is": "O in C8H10O2Ru, bonded to C", "atoms_like_it_with_itself": 2, "bond_lengths_ang": {"C": [1.16]}, "height_over_the_clean_face's_outermost_heavy_atom_ang": 3.2, "binding_energy_eV": {"r²SCAN": 532.86, "RPBE": 532.75, "PBEsol": 532.85}, "shifts": [{"from": "free Ru(dmbd)(CO)3's O bonded to C", "eV": {"r²SCAN": -2.23, "RPBE": -2.27, "PBEsol": -2.23}, "initial-state_part_in_r²SCAN_eV": 0.14, "final-state_part_in_r²SCAN_eV": -2.37}], "in_r²SCAN": {"bader_charge_without_and_with_the_hole_e": [-1.17, -0.75], "species'_gain_of_bader_electrons_with_the_hole": 0.84, "correction_for_the_hole's_images_already_included_eV": -0.01}}, {"line": "C 1s", "atom": "C4", "which_is": "C in C8H10O2Ru, bonded to O and Ru", "atoms_like_it_with_itself": 2, "bond_lengths_ang": {"O": [1.16], "Ru": [1.89]}, "height_over_the_clean_face's_outermost_heavy_atom_ang": 2.7, "binding_energy_eV": {"r²SCAN": 286.64, "RPBE": 286.42, "PBEsol": 286.64}, "shifts": [{"from": "free Ru(dmbd)(CO)3's C bonded to O and Ru", "eV": {"r²SCAN": -2.3, "RPBE": -2.31, "PBEsol": -2.26}, "initial-state_part_in_r²SCAN_eV": 0.41, "final-state_part_in_r²SCAN_eV": -2.71}], "in_r²SCAN": {"bader_charge_without_and_with_the_hole_e": [0.86, 0.18], "species'_gain_of_bader_electrons_with_the_hole": 0.92, "correction_for_the_hole's_images_already_included_eV": 0.0}}, {"line": "C 1s", "atom": "C5", "which_is": "C in C8H10O2Ru, bonded to 2 H, C and Ru", "atoms_like_it_with_itself": 2, "bond_lengths_ang": {"H": [1.08, 1.09], "C": [1.43], "Ru": [2.28]}, "height_over_the_clean_face's_outermost_heavy_atom_ang": 3.2, "binding_energy_eV": {"r²SCAN": 284.21, "RPBE": 284.2, "PBEsol": 284.3}, "shifts": [{"from": "free Ru(dmbd)(CO)3's C bonded to 2 H, C and Ru", "eV": {"r²SCAN": -1.55, "RPBE": -1.59, "PBEsol": -1.56}, "initial-state_part_in_r²SCAN_eV": 0.59, "final-state_part_in_r²SCAN_eV": -2.14}], "in_r²SCAN": {"bader_charge_without_and_with_the_hole_e": [-0.14, -1.22], "species'_gain_of_bader_electrons_with_the_hole": 0.71, "range_of_the_like_atoms'_initial-state_shifts_from_this_one_eV": [0.0, 0.2], "correction_for_the_hole's_images_already_included_eV": -0.02}}, {"line": "C 1s", "atom": "C6", "which_is": "C in C8H10O2Ru, bonded to 3 C and Ru", "atoms_like_it_with_itself": 2, "bond_lengths_ang": {"C": [1.42, 1.43, 1.49], "Ru": [2.31]}, "height_over_the_clean_face's_outermost_heavy_atom_ang": 3.6, "binding_energy_eV": {"r²SCAN": 285.17, "RPBE": 285.1, "PBEsol": 285.25}, "shifts": [{"from": "free Ru(dmbd)(CO)3's C bonded to 3 C and Ru", "eV": {"r²SCAN": -1.78, "RPBE": -1.83, "PBEsol": -1.79}, "initial-state_part_in_r²SCAN_eV": 0.45, "final-state_part_in_r²SCAN_eV": -2.23}], "in_r²SCAN": {"bader_charge_without_and_with_the_hole_e": [-0.1, -1.21], "species'_gain_of_bader_electrons_with_the_hole": 0.8, "correction_for_the_hole's_images_already_included_eV": -0.01}}, {"line": "C 1s", "atom": "C7", "which_is": "C in C8H10O2Ru, bonded to 3 H and C", "atoms_like_it_with_itself": 2, "bond_lengths_ang": {"H": [1.09, 1.09, 1.1], "C": [1.49]}, "height_over_the_clean_face's_outermost_heavy_atom_ang": 3.2, "binding_energy_eV": {"r²SCAN": 285.16, "RPBE": 285.12, "PBEsol": 285.1}, "shifts": [{"from": "free Ru(dmbd)(CO)3's C bonded to 3 H and C", "eV": {"r²SCAN": -1.69, "RPBE": -1.74, "PBEsol": -1.71}, "initial-state_part_in_r²SCAN_eV": 0.33, "final-state_part_in_r²SCAN_eV": -2.02}], "in_r²SCAN": {"bader_charge_without_and_with_the_hole_e": [0.01, -1.14], "species'_gain_of_bader_electrons_with_the_hole": 0.6, "correction_for_the_hole's_images_already_included_eV": -0.04}}, {"line": "O 1s", "atom": "O8", "which_is": "O in CO, bonded to C", "atoms_like_it_with_itself": 1, "bond_lengths_ang": {"C": [1.15]}, "height_over_the_clean_face's_outermost_heavy_atom_ang": 3.2, "binding_energy_eV": {"r²SCAN": 532.6, "RPBE": 532.51, "PBEsol": 532.59}, "shifts": [{"from": "free Ru(dmbd)(CO)3's O bonded to C", "eV": {"r²SCAN": -2.49, "RPBE": -2.51, "PBEsol": -2.49}, "initial-state_part_in_r²SCAN_eV": 0.66, "final-state_part_in_r²SCAN_eV": -3.15}], "in_r²SCAN": {"bader_charge_without_and_with_the_hole_e": [-1.13, -0.74], "species'_gain_of_bader_electrons_with_the_hole": 1.16, "correction_for_the_hole's_images_already_included_eV": 0.0}}, {"line": "Al 2p3/2", "atom": "Al9", "which_is": "surface Al bonded to 9 Al, and to Ru of the species", "atoms_like_it_with_itself": 3, "bond_lengths_ang": {"Al": "2.79 to 3.00", "species Ru": [2.88]}, "height_over_the_clean_face's_outermost_heavy_atom_ang": 0.2, "binding_energy_eV": {"r²SCAN": 72.84, "RPBE": 72.87, "PBEsol": 72.88}, "shifts": [{"from": "the substrate's own line", "eV": {"r²SCAN": 0.19, "RPBE": 0.23, "PBEsol": 0.24}, "initial-state_part_in_r²SCAN_eV": 0.26, "final-state_part_in_r²SCAN_eV": -0.07}], "in_r²SCAN": {"bader_charge_without_and_with_the_hole_e": [0.31, -1.05], "correction_for_the_hole's_images_already_included_eV": 0.0}}, {"line": "Al 2p3/2", "atom": "Al10", "which_is": "surface Al bonded to 9 Al, and to C of the species", "atoms_like_it_with_itself": 1, "bond_lengths_ang": {"Al": "2.82 to 2.88", "species C": [2.0]}, "height_over_the_clean_face's_outermost_heavy_atom_ang": 0.0, "binding_energy_eV": {"r²SCAN": 72.92, "RPBE": 72.92, "PBEsol": 72.9}, "shifts": [{"from": "the substrate's own line", "eV": {"r²SCAN": 0.27, "RPBE": 0.27, "PBEsol": 0.26}, "initial-state_part_in_r²SCAN_eV": 0.16, "final-state_part_in_r²SCAN_eV": 0.11}], "in_r²SCAN": {"bader_charge_without_and_with_the_hole_e": [0.63, -0.7], "correction_for_the_hole's_images_already_included_eV": 0.0}}], "agreement_of_the_functionals": {"shifts_whose_sign_they_agree_on": 10, "shifts_whose_sign_they_disagree_on": 0, "their_mean_span": "0.04 eV, or 2% of the shifts' mean size"}, "clean_face's_top_atoms'_binding_energies_in_r²SCAN_eV": ["Al bonded to 9 Al, 0.0 Å deep: 72.58", "Al bonded to 12 Al, 2.3 Å deep: 72.63"], "structure": {"about": "In Å, with z along the outward normal. The atoms with lines are numbered, and the rest of the species and the slab's nearest atoms follow.", "cell_ang": [[11.281, 0.0, 0.0], [-5.641, 9.77, 0.0], [0.0, 0.0, 23.0]], "atoms": ["Ru1 0.00 0.00 0.00", "C2 2.68 3.46 -0.51", "O3 2.93 0.29 0.64", "C4 1.87 0.18 0.21", "C5 -0.06 -2.17 0.70", "C6 -1.32 -1.58 1.04", "C7 -2.62 -2.24 0.71", "O8 2.57 3.61 0.63", "Al9 -0.04 -1.68 -2.34", "Al10 2.80 3.18 -2.48", "C 0.00 0.08 2.20", "C -1.29 -0.37 1.79", "C -2.55 0.38 2.13", "H 0.06 1.07 2.65", "H 0.73 -0.62 2.56", "H -2.31 1.40 2.43", "H -3.25 0.41 1.30", "H -3.05 -0.11 2.97", "H -3.36 -1.55 0.31", "H -3.04 -2.67 1.63", "H -2.48 -3.06 0.00", "H -0.10 -3.05 0.07", "H 0.75 -2.20 1.42", "C -0.51 1.82 0.10", "O -0.76 2.88 0.49", "Al 1.38 0.73 -2.41", "Al -1.47 0.74 -2.29", "Al 5.62 3.18 -2.55", "Al 4.20 0.73 -2.57", "Al -0.02 3.22 -2.65", "Al -1.42 -4.13 -2.60", "Al -2.86 -1.70 -2.61", "Al 1.38 5.64 -2.59", "Al 1.39 -4.14 -2.55", "Al 2.81 -1.73 -2.59", "Al 4.20 3.98 -4.86", "Al 2.78 1.56 -4.86", "Al 1.41 3.99 -4.87", "Al -1.41 -0.86 -4.78", "Al 1.36 -0.88 -4.78", "Al -0.02 -3.30 -4.86"]}, "run_times": ["the ground state of a slab in VASP, in PBEsol and then RPBE and then r²SCAN (87 atoms): 480 s on 16 vCPUs (Intel Xeon).", "a core hole of a slab in VASP, in PBEsol and then RPBE and then r²SCAN, 10 runs (87 atoms): 439 to 949 s each on 16 vCPUs (AMD EPYC, Intel Xeon)."]}